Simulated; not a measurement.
{"formula": "KRh(SO4)2", "space_group": "C2/m", "property": "effective masses", "method": {"name": "r²SCAN without spin–orbit coupling or phonons, as the bare bands' conductivity masses, averaged over each edge's carriers at 300 K", "program": "The DFT code and BoltzTraP2 26.3.1"}, "notes": ["A carrier's mass is the harmonic mean over directions.", "The distance to the next band is the least at one k-point, among the states within 0.1 eV of the edge.", "Values are capped at 50 mₑ. A heavier mass is only rough, and the interpolation's noise can make it far too light.", "Coordinates of k are in the reciprocal axes of the conventional cell.", "The remaining notes are on the crystal's structure and ground state.", "In our tests on compounds of Rh, Ir, Pd, Pt or Au with oxygen or a halogen, the gap in r²SCAN was typically 30 to 50% narrower than HSE06's, which may itself be too wide."], "caution": "Some of these results are doubtful; see the notes after them.", "structure": {"cell": {"a": 7.977, "b": 5.181, "c": 7.874, "beta": 96.44}, "sites": [["K", "2a", 0, 0, 0], ["Rh", "2c", 0, 0, 0.5], ["S", "4i", 0.3783, 0, 0.6963], ["O", "4i", 0.2544, 0, 0.5418], ["O", "4i", 0.3109, 0, 0.8591], ["O", "8j", 0.0107, 0.2659, 0.3111]], "relaxed_in": "r²SCAN", "starting_structure": "a calculated one, made by putting other elements into a structure from the Materials Project or the Crystallography Open Database and relaxing it with the learned potential PET-OMat"}, "values": {"electron_mass_mₑ": 2.1, "electron_masses_by_direction_mₑ": {"along b": 0.75, "at 5° from a": 11, "at 5° from the normal to the ab plane": "over 50"}, "electron_density_of_states_mass_mₑ": 7.8, "effective_density_of_conduction_states_at_300_K_per_cm3": 5.4e+20, "conduction_bottom_at": "zone-boundary point k = (0.5, 0.5, 0)", "distance_to_the_next_conduction_band_eV": 0.4, "hole_mass_mₑ": 3.7, "hole_masses_by_direction_mₑ": {"along b": 1.4, "at 3° from c": 19, "at 3° from the normal to the bc plane": "over 50"}, "hole_density_of_states_mass_mₑ": 11, "effective_density_of_valence_states_at_300_K_per_cm3": 9.4e+20, "valence_top_at": "zone-boundary point k = (0.5, 0.5, −0.5)", "distance_to_the_next_valence_band_eV": 0.21}, "ground_state": {"method": "r²SCAN", "program": "dft", "energy_above_hull_meV_per_atom": 0, "magnetic_order": "none"}, "notes_on_the_results": {"notes": ["Electrons, whose edge lies at the zone-boundary point k = (0.5, 0.5, 0): 0.75 mₑ along b, 11.3 at 5° from a and 160 at 5° from the normal to the ab plane, with a harmonic mean of 2.11. Their density-of-states mass, with all bands and valleys, is 7.76 mₑ. At the edge's own wavevector, the next band lies 0.65 eV higher. Among the states within 0.1 eV of the edge, that vertical distance falls to about 0.40 eV.", "Holes, whose edge lies at the zone-boundary point k = (0.5, 0.5, −0.5): 1.35 mₑ along b, 19.2 at 3° from c and 62 at 3° from the normal to the bc plane, with a harmonic mean of 3.70. Their density-of-states mass, with all bands and valleys, is 11.2 mₑ. At the edge's own wavevector, the next band lies 0.46 eV lower. Among the states within 0.1 eV of the edge, that vertical distance falls to about 0.21 eV.", "The gap of these bands, 1.85 eV, is well under HSE06's with spin–orbit coupling, 3.46, but HSE06 can overstate the gaps of such compounds, so either may be the nearer."], "on_the_method": {"known_error": "We have no test on bands as narrow as its holes', whose masses depend strongly on the functional, and whose real carriers often hop as small polarons."}}, "run_times": {"this_property": ["r²SCAN single point with band energies, 5 runs (12 atoms, 64 k-points): from 7 s (bands at 105 k-points) to 15 s (bands at 320 k-points) on 16 vCPUs (AMD EPYC), summing to 46 s.", "r²SCAN single point with band energies (12 atoms, 64 k-points, bands at 1 k-point): 5 s on 4 vCPUs (Intel Xeon).", "BoltzTraP2, band interpolation and Boltzmann transport (12 atoms, 4 bands, 635 irreducible k-points): 10 s on 4 vCPUs (Intel Xeon).", "Together these used 13 vCPU-minutes."]}}